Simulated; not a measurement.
{"formula": "Na3Ba2PaS6", "space_group": "C2/m", "property": "band gap", "method": {"name": "HSE06, without phonons or spin–orbit coupling, but for the values that name the coupling", "program": "dft", "known_error": "In our three tests on gaps that end in an empty f level, HSE06 without spin–orbit coupling lay 0 to 1.1 eV above the measured optical gap."}, "notes": ["The change that spin–orbit coupling makes to the gap is from HSE06 made self-consistent with it.", "Coordinates of k are in the reciprocal axes of the conventional cell.", "The remaining notes are on the crystal's structure and ground state.", "Few compounds of Pa have been made, so a missing competing phase is likelier than usual."], "values": {"band_gap_eV": 3.25, "gap_type": "direct", "valence_top_at": "zone-boundary point k = (0, 1, 0.5)", "conduction_bottom_at": "zone-boundary point k = (0, 1, 0.5)", "least_direct_gap_eV": 3.25, "band_gap_with_spin_orbit_eV": 3.17, "gap_type_with_spin_orbit": "indirect, but nearly direct", "least_direct_gap_with_spin_orbit_eV": 3.18}, "structure": {"cell": {"a": 7.513, "b": 13.114, "c": 6.945, "beta": 111.31}, "sites": [["Na", "2a", 0, 0, 0], ["Na", "4g", 0, 0.3441, 0], ["Ba", "4h", 0, 0.1684, 0.5], ["Pa", "2d", 0, 0.5, 0.5], ["S", "4i", 0.2843, 0, 0.7286], ["S", "8j", 0.225, 0.3556, 0.7441]], "relaxed_in": "r²SCAN+rVV10", "starting_structure": "a calculated one from the Alexandria database"}, "ground_state": {"method": "r²SCAN+rVV10", "program": "dft", "energy_above_hull_meV_per_atom": 25, "band_gap_eV": 2.23, "band_gap_with_spin_orbit_eV": 2.12, "magnetic_order": "none"}, "notes_on_the_results": {"notes": ["The conduction bands are as low at the zone-boundary point k = (0.5, 0.5, −0.5), to within 0.01 eV."]}, "run_times": {"this_property": ["HSE06 single point with band energies, 2 runs (12 atoms): 53 s (18 k-points, bands at 2 k-points) and 2.5 min (36 k-points, bands at 4 k-points) on 16 vCPUs (Intel Xeon).", "HSE06+SOC single point with band energies (12 atoms, 18 k-points, bands at 2 k-points): 9.1 min on 16 vCPUs (Intel Xeon).", "Together these used 3.3 vCPU-hours."]}}